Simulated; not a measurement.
{"formula": "LaPd2Ag", "space_group": "R-3m", "property": "relaxed structure and formation energy", "method": {"name": "r²SCAN", "program": "dft", "known_error": "On alloys and other crystals with few anions or none in our tests, it missed measured formation enthalpies by 0.05 eV per atom and volumes by 1.5% on average. Its competing phases and elements may have used any of our builds. Put on one zero, their energies agreed within 0.13 meV per atom in nine of ten, but about one magnetic run in fifty ended in another state."}, "notes": ["A learned potential took the relaxation's first steps, and DFT finished it. No distortion of lower symmetry was looked for, except any that an order of spins or orbitals brings, so the crystal may be unstable against one.", "The hull is built from a list of measured and predicted phases of these elements, in the same method. Most of those were relaxed by a learned potential and then loosely by DFT, which in a few left the potential's cell as it was.", "In our tests the cohesive energies of 22 transition metals missed by 0.4 eV per atom on average, and a compound carries its elements' errors in proportion.", "The states at the Fermi level are averaged over about 0.1 eV.", "The formation energy is relative to double hcp La, fcc Pd (ferromagnetic in r²SCAN, unlike the real metal; the moments lower that metal by about 10 meV per Pd atom) and fcc Ag.", "Our list of phases has no other structure of this formula, so none was compared."], "structure": {"cell": {"a": 4.612, "c": 13.927}, "sites": [["La", "3a", 0, 0, 0], ["Pd", "6c", 0, 0, 0.2107], ["Ag", "3b", 0, 0, 0.5]], "relaxed_in": "r²SCAN", "before_relaxation": {"source": "a calculated one from the Alexandria database", "space_group": "R-3m", "cell": {"a": 4.661, "c": 13.858}, "sites": [["La", "3a", 0, 0, 0], ["Pd", "6c", 0, 0, 0.2126], ["Ag", "3b", 0, 0, 0.5]]}}, "values": {"formation_energy_eV_per_atom": -0.575, "energy_above_hull_meV_per_atom": 74, "cohesive_energy_eV_per_atom": 4.32, "band_gap_eV": 0.0, "states_at_fermi_level_per_eV_per_atom": 0.43, "unenhanced_sommerfeld_coefficient_mJ_per_K2_per_mol_of_atoms": 1.0, "density_g_per_cm3": 8.92, "volume_Å3_per_atom": 21.38, "magnetic_order": "none", "dimensions_of_bonding": 3, "is_polar": false, "nearest_neighbours_Å": {"Pd–Ag": 2.73, "La–Pd": 2.94}, "neighbours": {"La": "8 Pd (2 at 2.94 and 6 at 3.16 Å) and 6 Ag at 3.53 Å", "Pd": "3 Ag at 2.73 Å, 3 Pd at 2.93 Å and 4 La (1 at 2.94 and 3 at 3.16 Å)", "Ag": "6 Pd at 2.73 Å and 6 La at 3.53 Å"}, "lowest_mixture_of_other_formulas": [{"formula": "LaPd3", "space_group": "Pm-3m", "share_of_atoms": 0.5, "formation_energy_eV_per_atom": -0.82, "structure_is_from": "the Materials Project"}, {"formula": "LaPdAg", "space_group": "Pnma", "share_of_atoms": 0.375, "formation_energy_eV_per_atom": -0.636, "structure_is_by_analogy": true}, {"formula": "Ag", "share_of_atoms": 0.125}], "energy_above_that_mixture_meV_per_atom": 74}, "notes_on_the_results": {"notes": ["No lower state came from starting with parallel or opposed spins."]}, "run_times": {"relaxation_and_ground_state": ["The learned potential PET-MAD, first guess at the structure, which DFT may not use (4 atoms): 8 s on 4 vCPUs (AMD EPYC).", "r²SCAN single point, 7 runs: from 6 s (4 atoms, 432 k-points, light settings) to 23 s (8 atoms, 256 k-points, spin-polarised, light settings) on 4 vCPUs (Intel Xeon), summing to 84 s.", "r²SCAN single point, 2 runs (8 atoms, spin-polarised, light settings): 14 s (256 k-points) and 15 s (216 k-points) on 16 vCPUs (Intel Xeon).", "r²SCAN relaxation (4 atoms, 448 k-points, 6 steps): 19 s on 4 vCPUs (Intel Xeon).", "r²SCAN relaxation (4 atoms, 2,700 k-points, 5 steps): 20 s on 16 vCPUs (Intel Xeon).", "r²SCAN single point with band energies (4 atoms, 675 k-points, bands at 288 k-points): 24 s on 4 vCPUs (Intel Xeon).", "Together these used 22 vCPU-minutes."]}}